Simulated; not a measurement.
{"formula": "Ca4Hg3Sb", "space_group": "I4/mmm", "property": "plasma frequency and Fermi velocity", "method": {"name": "r²SCAN", "program": "The DFT code and BoltzTraP2 26.3.1", "known_error": "In our tests on 28 metals, its plasma frequencies missed the measured ones by 13% in the median and were mostly too high, most of all in the magnets Fe and FeSn, at 1.7 and 2.6 times the measured."}, "notes": ["BoltzTraP2 interpolated the bands from 625 irreducible k-points. The sums over the Fermi surface are at 300 K, without spin–orbit coupling. The plasma frequency is Drude's, unscreened. All electrons are taken to have one mean free path λ, which isn't calculated. Correlations that make electrons heavier are left out."], "values": {"plasma_frequency_eV": 3.71, "rms_fermi_velocity_1e5_m_per_s": 6.73, "resistivity_times_mean_free_path_1e-16_ohm_m2": 27.2, "lowest_plasma_frequency_eV": 3.66, "highest_plasma_frequency_eV": 3.82, "resistivity_times_mean_free_path_along_best_axis_1e-16_ohm_m2": 25.6, "resistivity_times_mean_free_path_along_worst_axis_1e-16_ohm_m2": 30.9}, "structure": {"cell": {"a": 5.296, "c": 15.489}, "sites": [["Ca", "8g", 0, 0.5, 0.1298], ["Hg", "2a", 0, 0, 0], ["Hg", "4e", 0, 0, 0.2428], ["Sb", "2b", 0, 0, 0.5]], "relaxed_in": "r²SCAN", "starting_structure": "a calculated one from the Alexandria database"}, "ground_state": {"method": "r²SCAN", "program": "dft", "energy_above_hull_meV_per_atom": 24, "magnetic_order": "none"}, "notes_on_the_results": {"notes": ["The plasma frequency is 3.66 eV in the ab plane and 3.82 along c, with a root mean square of 3.71. On their own k-mesh, these sums have 0.32 states per eV and atom at the Fermi level.", "The resistivity times λ is 25.6 × 10⁻¹⁶ Ω m² in the ab plane and 30.9 along c, with a harmonic mean of 27.2."]}, "run_times": {"this_property": ["r²SCAN single point with band energies, 2 runs (8 atoms, 243 k-points): 23 s (bands at 46 k-points) and 34 s (bands at 100 k-points) on 4 vCPUs (Intel Xeon).", "r²SCAN single point with band energies, 5 runs (8 atoms, 243 k-points): from 10 s (bands at 244 k-points) to 31 s (bands at 320 k-points) on 16 vCPUs (Intel Xeon), summing to 82 s.", "BoltzTraP2, band interpolation and Boltzmann transport, 4 runs (8 atoms): from 7 s (4 bands, 46 irreducible k-points) to 12 s (5 bands, 625 irreducible k-points) on 4 vCPUs (AMD EPYC), summing to 36 s.", "Together these used 28 vCPU-minutes."]}}